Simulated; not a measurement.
{"formula": "BaMn2Sb2", "space_group": "I4/mmm", "property": "sound speeds, the Debye temperature, and rough estimates of the thermal conductivity", "method": {"name": "Christoffel's equation for sound, starting from the crystal as relaxed in rev-vdW-DF2", "program": "VASP 6.6.1", "run_in": "rev-vdW-DF2", "by_quantity": ["Debye temperature, longitudinal speed of sound, transverse speed of sound: rev-vdW-DF2, from the elastic constants"], "in_general": "The elastic constants, from strained cells in the ground state's own method, give the speeds and the Debye temperature. Cahill's model gives the conductivity of a glass, and Slack's formula a rough one for the crystal, with no scattering calculated and the anharmonicity guessed from Poisson's ratio. In our test on 51 measured crystals, with r²SCAN's elastic constants, Slack's was typically off by a factor of 2.6, either way. The ground state's own program gives the stresses. Our own scripts fit the elastic constants to them, and apply the published formulas."}, "structure": {"cell": {"a": 4.336, "c": 13.994}, "sites": [["Ba", "2a", 0, 0, 0], ["Mn", "4d", 0, 0.5, 0.25], ["Sb", "4e", 0, 0, 0.3633]], "relaxed_in": "rev-vdW-DF2", "starting_structure": "a calculated one from the Materials Project"}, "values": {"longitudinal_sound_speed_of_a_polycrystal_in_km/s": 3.34, "shear_sound_speed_of_a_polycrystal_in_km/s": 1.83, "Debye_mean_of_the_sound_speeds_in_km/s": 2.03, "highest_sound_speed_in_any_direction_in_km/s": 3.55, "lowest_sound_speed_in_any_direction_in_km/s": 1.52, "acoustic_impedance_of_a_polycrystal_in_MRayl": 20.7, "Debye_temperature_from_the_elastic_constants_in_K": 203, "least_lattice_thermal_conductivity_at_300_K_by_Cahill's_model_in_W/(m_K)": 0.43, "lattice_thermal_conductivity_at_300_K_by_Slack's_formula_in_W/(m_K)": 3.1}, "notes_on_the_results": {"notes": ["Sound, from the elastic constants by VASP's rev-vdW-DF2: in a polycrystal 3.34 km/s lengthwise and 1.83 in shear, from a bulk modulus of 41.5 GPa, a shear modulus of 20.8 GPa and a density of 6.19 g/cm³. Its acoustic impedance is 20.7 MRayl.", "The three waves' speeds in km/s are 3.55, 1.95 and 1.88 along a; 2.91, 1.88 and 1.88 along c. Over all directions they range from 1.52 to 3.55.", "Debye temperature: 203 K, from a mean speed of 2.03 km/s, which is over the single crystal's directions and weights the slowest waves most.", "Cahill's model gives 0.43 W/(m K) at 300 K for the conductivity that its lattice would have as a glass, which is roughly the least that it could have.", "Slack's formula gives 3.1 W/(m K) at 300 K, for 5 atoms in the primitive cell and a Grüneisen parameter of 1.68, which is only guessed from Poisson's ratio, 0.29. No scattering of phonons was calculated."]}, "run_times": {"this_calculation": ["The learned potential PET-OMat, finite-difference Hessian to precondition DFT's relaxation, 5 runs (5 atoms): 11 to 12 s each on 4 vCPUs (AMD EPYC), summing to 57 s.", "VASP, rev-vdW-DF2 relaxation in a fixed cell for the elastic constants, 5 runs (5 atoms, 16×16×16 k-mesh, spin-polarised): from 19 min (3 steps) to 2.8 h (4 steps) on 16 vCPUs (AMD EPYC), summing to 8.0 h.", "Together these used 127 vCPU-hours."]}}